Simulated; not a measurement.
{"formula": "CaLaMg2Ge2", "space_group": "P-3m1", "property": "plasma frequency and Fermi velocity", "method": {"name": "r²SCAN", "program": "The DFT code and BoltzTraP2 26.3.1", "known_error": "In our tests on 28 metals, its plasma frequencies missed the measured ones by 13% in the median and were mostly too high, most of all in the magnets Fe and FeSn, at 1.7 and 2.6 times the measured."}, "notes": ["BoltzTraP2 interpolated the bands from 173 irreducible k-points. The sums over the Fermi surface are at 300 K, without spin–orbit coupling. The plasma frequency is Drude's, unscreened. All electrons are taken to have one mean free path λ, which isn't calculated. Correlations that make electrons heavier are left out."], "structure": {"cell": {"a": 4.647, "c": 7.621}, "sites": [["Ca", "1a", 0, 0, 0], ["La", "1b", 0, 0, 0.5], ["Mg", "2d", "1/3", "2/3", 0.2134], ["Ge", "2d", "1/3", "2/3", 0.7616]], "relaxed_in": "r²SCAN", "starting_structure": "a calculated one from the Alexandria database"}, "values": {"plasma_frequency_eV": 3.37, "rms_fermi_velocity_1e5_m_per_s": 5.65, "resistivity_times_mean_free_path_1e-16_ohm_m2": 25.3, "lowest_plasma_frequency_eV": 1.83, "highest_plasma_frequency_eV": 3.92, "resistivity_times_mean_free_path_along_best_axis_1e-16_ohm_m2": 19.2, "resistivity_times_mean_free_path_along_worst_axis_1e-16_ohm_m2": 69.9}, "ground_state": {"method": "r²SCAN", "program": "dft", "energy_above_hull_meV_per_atom": 75, "magnetic_order": "none"}, "notes_on_the_results": {"notes": ["The plasma frequency is 3.92 eV in the ab plane and 1.83 along c, with a root mean square of 3.37. On their own k-mesh, these sums have 0.32 states per eV and atom at the Fermi level.", "The resistivity times λ is 19.2 × 10⁻¹⁶ Ω m² in the ab plane and 69.9 along c, with a harmonic mean of 25.3."]}, "run_times": {"this_property": ["r²SCAN single point with band energies, 2 runs (6 atoms, 375 k-points): 14 s (bands at 72 k-points) and 16 s (bands at 173 k-points) on 4 vCPUs (AMD EPYC).", "r²SCAN single point with band energies (6 atoms, 375 k-points, bands at 320 k-points): 8 s on 16 vCPUs (AMD EPYC).", "BoltzTraP2, band interpolation and Boltzmann transport, 2 runs (6 atoms, 4 bands): 4 s (72 irreducible k-points) and 4 s (173 irreducible k-points) on 4 vCPUs (Intel Xeon).", "Together these used 4.7 vCPU-minutes."]}}